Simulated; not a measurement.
{"formula": "K2CrH5", "space_group": "P4/mmm", "property": "altermagnetism and spin splitting", "method": {"name": "r²SCAN", "program": "dft", "known_error": "Its classing of a given order agreed with a second analysis for all 137 antiferromagnets in our tests, so it is as sure as the calculated order and structure."}, "notes": ["The remaining notes are on the crystal's structure and ground state.", "r²SCAN can choose the wrong magnetic order, or give one to a crystal that really has none."], "caution": "The crystal's structure or ground state is in some doubt; see the notes after the results.", "values": {"is_altermagnet": false, "largest_spin_moment_within_a_sphere_μB": 2.18}, "structure": {"cell": {"a": 5.992, "c": 3.56}, "sites": [["K", "2e", 0, 0.5, 0.5], ["Cr", "1a", 0, 0, 0], ["H", "1b", 0, 0, 0.5], ["H", "4j", 0.2044, 0.2044, 0]], "relaxed_in": "r²SCAN", "starting_structure": "a calculated one, made by putting other elements into a structure from the Materials Project or the Crystallography Open Database and relaxing it with the learned potential PET-OMat"}, "ground_state": {"method": "r²SCAN", "program": "dft", "energy_above_hull_meV_per_atom": 0, "magnetic_order": "antiferromagnetic"}, "notes_on_the_results": {"notes": ["In the calculated order, spins are opposed in all of the Cr–Cr pairs at 3.56 Å. The real crystal's pattern can be another.", "It isn't an altermagnet, since a translation takes one spin's atoms to the other's, which makes the two spins' bands the same at every k-point. None of the orders that were searched is one.", "The remaining notes are on the crystal's structure and ground state.", "Without a U, the gap in r²SCAN of a compound with moments on an open d shell can be several times too narrow."]}}